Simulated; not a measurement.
{"formula": "LiCuNpO4", "space_group": "Imma", "property": "magnetic ground state among collinear orders", "method": {"name": "r²SCAN+U (U = 1 eV on Np)", "program": "dft", "known_error": "Our tests don't give its error for the magnetic order of a compound of Np or Pu, and it can choose the wrong order, or give one to a crystal that really has none."}, "notes": ["The moments are spins alone, and a site's is that within a sphere whose radius is about 0.4 of its atom's shortest bond.", "A label such as O1 counts that element's sites, in the structure's order.", "The values with spin–orbit coupling rest on a further run, with no atom moved and the spins started along c. All the others leave it out. A small change in an actinide's spin doesn't show that the coupling matters little.", "The polarisation is averaged over about 0.1 eV.", "r²SCAN binds monovalent Cu in oxides too weakly against divalent Cu and the metal, by about 0.1 eV for each Cu atom in our test against measurement. So it makes Cu₂O unstable against CuO and Cu, though the real one is stable.", "The moments on neptunium are the spins alone, without the orbital moment, which opposes the spin and is usually as large or larger. The real moments on neptunium, and their order, may be quite different, or they may vanish."], "caution": "Some of these results are doubtful; see the notes after them.", "structure": {"cell": {"a": 6.174, "b": 7.25, "c": 7.982}, "sites": [["Li", "4e", 0, 0.25, 0.6114], ["Cu", "4c", 0.25, 0.25, 0.25], ["Np", "4a", 0, 0, 0], ["O", "8h", 0, 0.0377, 0.7714], ["O", "8i", 0.2212, 0.25, 0.0196]], "relaxed_in": "r²SCAN+U (U = 1 eV on Np)", "starting_structure": "a calculated one from the Alexandria database"}, "values": {"magnetic_order": "ferromagnetic", "kind_of_order_is_decided_in_this_method": false, "net_moment_μB_per_formula_unit": 1.0, "magnetisation_T": 0.13, "site_moments_μB": {"Cu": -0.07, "Np": 0.95, "O1": -0.05, "O2": -0.06}, "spin_polarisation_at_fermi_level_percent": 93, "whole_band_gap_of_the_insulating_spin_eV": 0.71, "with_spin_orbit": {"sizes_of_spin_moments_μB": {"Np": 0.92}, "net_spin_moment_μB_per_formula_unit": 0.95}, "without_it_on_the_same_k_points": {"sizes_of_spin_moments_μB": {"Np": 0.95}, "net_spin_moment_μB_per_formula_unit": 1.0}, "list_of_orders": [{"order": "parallel spins", "energy_meV_per_magnetic_atom": 0}, {"order": "spins opposed in none of the Np–Np pairs at 3.62 Å, half at 5.05 Å and all at 6.17 Å", "energy_meV_per_magnetic_atom": 1.1}, {"order": "spins opposed in none of the Np–Np pairs at 3.62 Å, all at 5.05 Å and none at 6.17 Å", "energy_meV_per_magnetic_atom": 1.9}, {"order": "spins opposed in half of the Np–Np pairs at 3.62 Å, half at 5.05 Å and none at 6.17 Å", "energy_meV_per_magnetic_atom": 2.1}, {"order": "spins opposed in all of the Np–Np pairs at 3.62 Å, none at 5.05 Å and none at 6.17 Å", "energy_meV_per_magnetic_atom": 2.6}]}, "ground_state": {"method": "r²SCAN+U", "program": "dft", "energy_above_hull_meV_per_atom": 145}, "notes_on_the_results": {"notes": ["By their coarse meshes of k-points, the list's energies can be several meV off.", "The magnetic order is undecided, since the lowest states are too close to rank with confidence. One of them has opposed spins and no net moment, and the values are for another.", "This is the lowest state found from 13 collinear starts. The list's distances and energies, per Np, are from rougher runs with fewer k-points, on the structure relaxed from parallel spins. With the full k-points, and relaxed only where that promised a gain, the best other state lies 1.0 meV per Np higher. The list leaves out further states, from +2.1 up.", "The electrons with a U may settle in several states, and this is the lowest that a search found in this cell.", "It is a half-metal, with its gap in the minority spin. The polarisation's average reaches an edge of that gap, so the polarisation isn't a half-metal's 100% in the other spin, and the crystal may only be near one.", "The crystal comes out as a metal with its U, which suits insulators: a U favours moments, and an order of charges or orbitals that would open a gap can be missed.", "Spin–orbit coupling takes the ground state's density of states at the Fermi level from 0.04 to 0.14 per eV per atom."]}}